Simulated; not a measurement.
{"formula": "Pb2As3O6Br", "space_group": "P2_1/m", "property": "band gap under pressure", "method": {"name": "r²SCAN, from cells of slightly less and more volume with the shape and atoms relaxed, at 0 K", "program": "dft", "known_error": "In our tests of r²SCAN on nine mostly stiff crystals without moments, the gap's dE/d ln V was on average 1.0 eV from the measured one and its dE/dP 7 meV per GPa, though a soft crystal's error per GPa can be many times that."}, "notes": ["The slopes leave out spin–orbit coupling, which can change them.", "The remaining notes are on the crystal's structure and ground state.", "The gap in r²SCAN is typically 20 to 30% too narrow, by our tests.", "With spin–orbit coupling a gap in r²SCAN is usually too narrow, so it needn't be nearer the real one than the gap without."], "values": {"gap_slope_with_pressure_meV_per_GPa": -66.1, "gap_slope_with_log_volume_eV": 1.63, "least_direct_gap_slope_with_log_volume_eV": 1.69, "hydrostatic_bulk_modulus_GPa": 24.6}, "structure": {"cell": {"a": 8.344, "b": 5.378, "c": 10.776, "beta": 107.48}, "sites": [["Pb", "2e", 0.0315, 0.25, 0.221], ["Pb", "2e", 0.157, 0.25, 0.6076], ["As", "2e", 0.6002, 0.25, 0.1845], ["As", "2e", 0.6037, 0.25, 0.8352], ["As", "2e", 0.7346, 0.25, 0.5831], ["O", "2e", 0.7655, 0.25, 0.7597], ["O", "2e", 0.7998, 0.25, 0.2977], ["O", "4f", 0.1185, 0.509, 0.4087], ["O", "4f", 0.4809, 0.0032, 0.7368], ["Br", "2e", 0.1919, 0.25, 0.9236]], "relaxed_in": "r²SCAN", "starting_structure": "a calculated one from the Materials Project"}, "ground_state": {"method": "r²SCAN", "program": "dft", "energy_above_hull_meV_per_atom": 0, "band_gap_eV": 3.7, "band_gap_with_spin_orbit_eV": 3.41, "magnetic_order": "none"}, "notes_on_the_results": {"notes": ["With 2% less and more volume (steps of 0.02 in ln V), and the shape and atoms relaxed, the pressure changes by +0.54 and −0.45 GPa, which is a bulk modulus of 24.6 GPa. Each 1% of volume changes a by 0.34%, b by 0.11% and c by 0.40%, and the angles too.", "The r²SCAN gap changes by −32 meV when squeezed and by +33 meV when stretched, so dE/d ln V is 1.63 eV and dE/dP is −66.1 meV per GPa.", "The least direct gap changes by −35 meV when squeezed and by +33 meV when stretched, so its dE/d ln V is 1.69 eV and its dE/dP is −68.8 meV per GPa."]}, "run_times": {"this_property": ["r²SCAN relaxation in a fixed cell, 9 runs (24 atoms, 96 k-points): from 18 s (1 step) to 76 s (8 steps) on 16 vCPUs (AMD EPYC), summing to 6.6 min.", "r²SCAN single point with band energies, 3 runs (24 atoms, 24 k-points): from 15 s (bands at 59 k-points) to 18 s (bands at 36 k-points) on 16 vCPUs (AMD EPYC), summing to 49 s.", "Together these used 2.0 vCPU-hours."]}}